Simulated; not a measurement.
{"formula": "LaRh3B", "space_group": "Pm-3m", "property": "surface energy and work function", "of": {"face": "(1 1 1)", "termination": "half a plane of B, with LaRh3 at 1.23 Å beneath it as cut"}, "method": {"name": "r²SCAN on a slab", "program": "dft", "known_error": "In our r²SCAN tests on four faces of Fe and Ni, work functions were 0.25 to 1.0 eV too low, and Fe's mean surface energy matched measurement; other magnets' are untested."}, "notes": ["The slab was started in the crystal's magnetic order, and no other was tried at the face.", "The surface stress is rough: in our test on one face of a metal, it went from 0.8 to 1.9 N/m with the mesh and the thickness.", "The cut leaves half of one plane on each side, and a face that ends in a whole plane can have very different values.", "The cut breaks 19.1 La–Rh (3.01 Å), 19.1 Rh–Rh (3.01 Å) and 9.6 Rh–B (2.13 Å) bonds per nm², for the two new faces together.", "The slab is bare and stoichiometric. A learned potential (PET-OMat) chose its cut and starting positions, from which r²SCAN relaxed it. A reconstruction may have been missed, and no other thickness was tried."], "caution": "The crystal's structure or ground state is in some doubt; see the notes after the results.", "values": {"surface_energy_J_per_m2": 1.86, "work_function_eV": 3.98, "tensile_surface_stress_averaged_over_directions_N_per_m": 2.2, "outer_atoms_move_out_from_slab_middle_A": {"B": -0.26}}, "structure": {"cell": {"a": 4.258}, "sites": [["La", "1a", 0, 0, 0], ["Rh", "3c", 0, 0.5, 0.5], ["B", "1b", 0.5, 0.5, 0.5]], "relaxed_in": "r²SCAN", "starting_structure": "a measured one from the Crystallography Open Database", "slab": {"atoms": 50, "thickness_A": 12.3, "surface_cell": {"a": 6.02, "b": 10.43, "gamma": 90.0}}}, "ground_state": {"method": "r²SCAN", "program": "dft", "energy_above_hull_meV_per_atom": 0, "magnetic_order": "ferromagnetic", "kind_of_order_is_decided_in_this_method": false}, "notes_on_the_results": {"notes": ["Another cut of this face gives 1.84 J/m², as the mean of its two sides.", "The remaining notes are on the crystal's structure and ground state.", "The magnetic order is undecided, since the lowest states are too close to rank with confidence. DFT often gives a metal weak moments that the real one lacks, so this one's may not be real."]}, "run_times": {"this_property": ["The learned potential PET-OMat, first guess at the structure, which DFT may not use (5 atoms): 13 s on 4 vCPUs (Intel Xeon).", "The learned potential PET-OMat, screening and relaxations of candidate slabs, 3 runs (at most 96 atoms): from 30 s (1 face) to 96 s (7 faces) on 16 vCPUs (AMD EPYC), summing to 2.8 min.", "r²SCAN relaxation in a fixed cell, 6 runs (spin-polarised, cell with vacuum): from 23 s (15 atoms, 81 k-points, 5 steps) to 3.4 min (50 atoms, 24 k-points, 5 steps) on 16 vCPUs (AMD EPYC), summing to 11 min.", "r²SCAN single point, 8 runs: from 20 s (10 atoms, 1,386 k-points) to 2.4 min (50 atoms, 54 k-points, spin-polarised, cell with vacuum) on 16 vCPUs (AMD EPYC), summing to 8.4 min.", "r²SCAN single point, 3 runs (5 atoms, spin-polarised): from 28 s (2,187 k-points) to 74 s (2,574 k-points) on 4 vCPUs (AMD EPYC), summing to 2.2 min.", "Together these used 6.0 vCPU-hours.", "These runs were for 5 cuts of its faces together."]}}